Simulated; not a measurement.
{"formula": "C2H4N2O2", "space_group": "P2_1/c", "property": "effective masses", "method": {"name": "r²SCAN+rVV10 without spin–orbit coupling or phonons, as the bare bands' conductivity masses, averaged over each edge's carriers at 300 K", "program": "The DFT code and BoltzTraP2 26.3.1"}, "notes": ["A carrier's mass is the harmonic mean over directions.", "The distance to the next band is the least at one k-point, among the states within 0.1 eV of the edge.", "Coordinates of k are in the reciprocal axes of the conventional cell.", "The remaining notes are on the crystal's structure and ground state.", "In a crystal of molecules, the gap in r²SCAN+rVV10 was typically 35 to 45% narrower than by G₀W₀ in our tests."], "caution": "Some of these results are doubtful; see the notes after them.", "values": {"electron_mass_mₑ": 2.3, "electron_masses_by_direction_mₑ": {"at 2° from a": 1.3, "along b": 3.0, "at 2° from the normal to the ab plane": 4.9}, "electron_density_of_states_mass_mₑ": 2.6, "effective_density_of_conduction_states_at_300_K_per_cm3": 1e+20, "conduction_bottom_at": "zone-boundary point k = (0.5, 0, 0)", "distance_to_the_next_conduction_band_eV": 0.06, "hole_mass_mₑ": 4.2, "hole_masses_by_direction_mₑ": {"at 2° from c": 2.0, "along b": 7.6, "at 2° from the normal to the bc plane": 14}, "hole_density_of_states_mass_mₑ": 7.7, "effective_density_of_valence_states_at_300_K_per_cm3": 5.3e+20, "valence_top_at": "near k = (0.11, 0, 0.11)", "distance_to_the_next_valence_band_eV": 0.0}, "structure": {"cell": {"a": 5.34, "b": 10.108, "c": 6.508, "beta": 96.14}, "sites": [["C", "4e", 0.1264, 0.1691, 0.1021], ["C", "4e", 0.3215, 0.0906, 0.1897], ["H", "4e", -0.038, 0.1179, 0.0289], ["H", "4e", 0.0425, 0.657, 0.9805], ["H", "4e", 0.2574, 0.1447, 0.6582], ["H", "4e", 0.3125, -0.0158, 0.189], ["O", "4e", 0.2914, 0.5618, 0.1391], ["O", "4e", 0.4268, 0.7363, 0.6945], ["N", "4e", 0.1115, 0.2016, 0.5974], ["N", "4e", 0.4602, 0.6414, 0.2122]], "relaxed_in": "r²SCAN+rVV10", "starting_structure": "a measured one from the Crystallography Open Database"}, "ground_state": {"method": "r²SCAN+rVV10", "program": "dft", "energy_above_hull_meV_per_atom": 459, "magnetic_order": "none"}, "notes_on_the_results": {"notes": ["The remaining notes are on the crystal's structure and ground state.", "Its volume ends 10% smaller than in the measured structure from which it began. The calculation leaves out thermal and zero-point expansion.", "Another structure of this formula, a measured one (COD 2311095) in space group P2_1/c too, made of separate C₂H₄O₂N₂ molecules whose atoms are bonded differently, lies 227 meV per atom below the crystal."], "on_the_method": {"known_error": "We have no test on crystals of molecules or on bands as narrow as its holes', whose masses depend strongly on the functional, and whose real carriers often hop as small polarons."}}, "run_times": {"this_property": ["r²SCAN+rVV10 single point with band energies, 6 runs (40 atoms, 36 k-points): from 5 s (bands at 56 k-points) to 27 s (bands at 320 k-points) on 16 vCPUs, summing to 99 s.", "BoltzTraP2, band interpolation and Boltzmann transport (40 atoms, 7 bands, 566 irreducible k-points): 5 s on 4 vCPUs (AMD EPYC).", "Together these used 27 vCPU-minutes."]}}